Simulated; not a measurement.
{"material": "amorphous Al₄₈Si₂₄B₁₉Zr₉ oxide", "nominal_atomic_percent": {"Al": 18.01, "B": 7.13, "O": 62.48, "Si": 9.01, "Zr": 3.38}, "how_its_cells_were_made": "The learned potential PET-MAD-S 1.6 cooled 6 melts of about 100 atoms (starting temperature 3900 to 4500 K) at 110 to 120 K/ps, with its pressure corrected to DFT's, to 45% of their starting temperature, and then to 300 K in a few ps. VASP, in r²SCAN+rVV10 without spin, then relaxed each glass's atoms and volume at 0 K. Springs kept the hot anions from pairing. So fast a quench leaves more disorder than a real glass has, and the composition may really crystallise or unmix.", "cells": 6, "density": {"method": "The volume that VASP's r²SCAN+rVV10 gave after the learned potential's quench.", "known_error": "It was 4% from the measured density (root mean square) in 45 oxide glasses and dense films.", "g_per_cm3": 2.88}, "thermal_conductivity": {"method": "Calculated by the harmonic theory of Allen and Feldman, in r²SCAN+rVV10 without spin, by our plane-wave PAW DFT code. That relaxed each cell's atoms again at its volume, to 0.003 eV/Å, and found its force constants by perturbation theory, at 500 eV and Γ. They were interpolated to 4×4×4 wavevectors, with the long-ranged forces of the Born charges. A mode's diffusivity sums its couplings to the others by the heat flux, and we gave that sum's delta function a Gaussian's standard deviation of 1.5 to 1.6 meV, which is four spacings of the lower half of the modes. The modes have Bose–Einstein statistics, and the structure is frozen at every temperature. Anharmonicity, the long free paths of sound waves, any electrons' heat and a film's interfaces are left out.", "known_error": "It usually reads low, and it failed its check on films. For about 55 bulk oxide glasses at room temperature, it gave a median 0.8 of the measured value, and 0.65 to 1.1 for eight in ten. About a quarter of those were measured as diffusivities, which we multiplied by our own heat capacities. For 19 oxide and nitride films the median was 0.8 too, but that range was 0.5 to 1.6, and it predicted the changes between one laboratory's films no better than assuming none. In–Zn and In–Ga–Zn oxides read 0.45 to 0.75, and no oxide of Hf or Zr could be checked. Other temperatures are nearly unchecked, and the cold values can be much lower still, as Si₃N₄'s was at 100 K.", "numerical_tests": "In tests on three to fourteen oxide cells each, other k-points, a higher cutoff or HSE06 moved the value at 300 K by under 2%. Twice the atoms moved Al₂O₃'s by 2%, and SiO₂'s by −1 ± 8%. VASP's force constants, with our own sum, agreed within 3% in two cells.", "at_300_k_w_per_m_k": 0.939, "its_standard_error_over_the_cells": 0.03, "by_cell_at_300_k_w_per_m_k": {"1": 0.912, "2": 0.987, "3": 0.894, "4": 1.08, "5": 0.901, "6": 0.856}, "thermal_diffusivity_at_300_k_mm2_per_s": 0.449, "by_temperature_w_per_m_k": {"100 K": 0.43, "150 K": 0.621, "200 K": 0.761, "250 K": 0.863, "300 K": 0.939, "400 K": 1.04, "500 K": 1.1, "600 K": 1.14}}, "minimum_thermal_conductivity": {"method": "Cahill and Pohl's formula, for comparison, with the speeds of sound from Voigt's averages of VASP's r²SCAN+rVV10 elastic constants. For those a learned potential proposed how the ions follow a strain.", "known_error": "For about 75 oxides and nitrides, the value at 300 K was a median 1.0 times the measured one, and 0.7 to 1.6 for eight in ten. Such cells' Young's moduli average about a fifth under the measured ones, so the speeds are probably a tenth low.", "longitudinal_and_transverse_speeds_km_per_s": [6.39, 3.63], "at_300_k_w_per_m_k": 1.2, "at_high_temperature_w_per_m_k": 1.4}, "thermodynamics": {"method": "Our harmonic sums over the same r²SCAN+rVV10 modes of our DFT code, at constant volume.", "known_error": "They weren't checked against measurements. They leave out anharmonicity, expansion, the glass transition and the configurational entropy.", "heat_capacity_j_per_g_k": {"100 K": 0.245, "150 K": 0.396, "200 K": 0.527, "250 K": 0.635, "300 K": 0.724, "400 K": 0.855, "500 K": 0.941, "600 K": 0.998}, "vibrational_entropy_at_300_k_j_per_k_and_mole_of_atoms": 14.0, "zero_point_energy_mev_per_atom": 99.4}, "vibrations": {"method": "Our sums over the same harmonic r²SCAN+rVV10 modes and Allen–Feldman diffusivities of our DFT code, with the cells pooled. A participation ratio is 1 where all atoms share a mode's energy equally.", "known_error": "They weren't checked against measurements. In four cells of various glasses, VASP's wavenumbers agreed within about 5 cm⁻¹ (root mean square). So small a cell describes the lowest band poorly, and overstates a localised mode's participation ratio.", "columns": ["per cent of the modes", "their mean diffusivity in mm²/s", "per cent of the conductivity at 300 K", "their mean participation ratio at Γ", "per cent of the infrared intensity at Γ, by the Born charges of every cell"], "by_wavenumber_per_cm": {"0 to 100": [4.4, 0.877, 13.9, 0.35, 0.3], "100 to 200": [12.5, 0.612, 26.6, 0.41, 1.4], "200 to 300": [13.3, 0.505, 21.5, 0.45, 3.3], "300 to 400": [12.5, 0.423, 15.3, 0.44, 6.3], "400 to 500": [10.5, 0.34, 9.0, 0.41, 7.6], "500 to 600": [9.0, 0.294, 5.5, 0.35, 9.1], "600 to 700": [9.1, 0.252, 3.9, 0.31, 10.3], "700 to 800": [7.7, 0.226, 2.4, 0.27, 11.6], "800 to 900": [5.5, 0.178, 1.0, 0.16, 10.7], "900 to 1000": [4.1, 0.142, 0.5, 0.1, 7.3], "1000 to 1100": [4.0, 0.105, 0.3, 0.08, 7.6], "1100 to 1200": [2.9, 0.128, 0.2, 0.07, 6.8], "1200 to 1300": [1.9, 0.096, 0.1, 0.04, 5.9], "1300 to 1400": [1.0, 0.102, 0.0, 0.04, 4.3], "1400 to 1500": [1.0, 0.105, 0.0, 0.03, 5.4], "1500 to 1600": [0.7, 0.071, 0.0, 0.03, 2.1]}}, "dielectric_response": {"method": "Perturbation theory in r²SCAN+rVV10 by our DFT code, on a shifted 2×2×2 mesh, with the ions' part from the harmonic modes at Γ. One soft mode can dominate that part in a cell, so these are medians over every cell.", "known_error": "These weren't themselves checked against measurements. In 356 oxide cells both constants were a median 2% above those of a method in VASP, whose static constant erred by about 25% against measured oxides. That one was 1.6 to 1.8 times too high for five of nine films with much La or Zr, and only 0.4 to 0.6 of the four highest measured constants, those of Nb₂O₅, SrTa₂O₆, LaLuO₃ and a bismuth borate.", "electronic_dielectric_constant": 2.62, "static_dielectric_constant": 6.71, "mean_born_charges_e": {"Al": 2.78, "B": 2.24, "O": -1.75, "Si": 3.22, "Zr": 4.29}}, "run_times": ["r²SCAN+rVV10 relaxation, perturbation theory with a field and Allen–Feldman sums in our DFT code, 6 runs (96 to 104 atoms): 320 to 415 s each on 16 vCPUs (AMD EPYC)."]}